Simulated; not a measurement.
{"formula": "BiRhTe", "space_group": "P2_1/c", "property": "orbital make-up of the electronic states", "method": {"name": "r²SCAN, with Löwdin's projections of the states", "program": "our DFT code", "known_error": "In our tests on 61 crystals, our DFT code and VASP agreed within 0.05 eV on a centre and 1 point on a share nine times in ten, but another choice of orbitals often changes a share by 10 to 60% of itself, and typically moves a centre by 0.1 eV, or by 0.3 for an early metal's d and 0.7 for a metal's p."}, "notes": ["Our DFT code projects the states on free atoms' orbitals, made orthogonal by Löwdin's method, and our own script averages over energy, so counts and shares are approximate.", "A shell's centre is the mean energy of the middle 80% of its filled states, over all its element's atoms, and its marks are the means around their 10% and 90% points. Its count includes its share of the bonds, so a formally empty shell has one too.", "Energies are from the Fermi level, and states are counted down to −12 eV, or −17 for Bi 6s, Bi 6p, Te 5s and Te 5p. A shell may have gaps between its marks, so its centre is a mean and needn't be a level. Weight in a distant band can pull a mark far out, and the centre too.", "Densities of states are of both spins, and are converged to about 5%, except beside narrow peaks and in dips. Those at the Fermi level are averaged over about 0.1 eV, so beside a steep edge they take in its tail.", "The rest of the states lies in shells that aren't named, such as most elements' outer s, or in no orbital, as between the atoms. Most metals' empty p shells aren't projected on, so their neighbours' counts and shares take in part of that weight.", "These states are calculated without spin–orbit coupling, which would split Bi 6p and Te 5p."], "values": {"filled_shells": {"Bi 6s": {"electrons_per_atom": 1.8, "centre_eV": -11.25, "lower_mark_eV": -12.8, "upper_mark_eV": -7.7}, "Bi 6p": {"electrons_per_atom": 3.1, "centre_eV": -3.23, "lower_mark_eV": -6.5, "upper_mark_eV": -1.0}, "Rh 4d": {"electrons_per_atom": 8.4, "centre_eV": -2.82, "lower_mark_eV": -4.8, "upper_mark_eV": -1.5}, "Te 5s": {"electrons_per_atom": 1.8, "centre_eV": -11.99, "lower_mark_eV": -13.1, "upper_mark_eV": -8.1}, "Te 5p": {"electrons_per_atom": 4.1, "centre_eV": -3.78, "lower_mark_eV": -5.8, "upper_mark_eV": -1.2}}, "states_at_the_fermi_level_per_eV_per_atom": 0.23, "mean_states_per_eV_per_atom_in_ranges_from_the_fermi_level": {"−1.5 to 0 eV": 0.46, "−0.3 to 0 eV": 0.2, "0 to 0.3 eV": 0.35, "0 to 1.5 eV": 0.44}, "shares_at_the_fermi_level_percent": {"Rh 4d": 38, "Te 5p": 26, "Bi 6p": 23, "Bi 6s": 5, "Te 5s": 4, "the rest": 4}, "states_at_the_fermi_level_per_eV_per_atom_of_its_element": {"Bi 6s": 0.033, "Bi 6p": 0.16, "Rh 4d": 0.26, "Te 5s": 0.029, "Te 5p": 0.18}}, "structure": {"cell": {"a": 6.836, "b": 6.565, "c": 6.847, "beta": 106.83}, "sites": [["Bi", "4e", 0.1386, 0.1389, 0.3622], ["Rh", "4e", 0.258, 0.5052, 0.2538], ["Te", "4e", 0.3557, 0.6327, 0.6416]], "relaxed_in": "r²SCAN", "starting_structure": "a calculated one from the Alexandria database"}, "ground_state": {"method": "r²SCAN", "program": "our DFT code", "energy_above_hull_meV_per_atom": 6, "magnetic_order": "none"}, "notes_on_the_results": {"notes": ["Within 1.5 eV of the Fermi level the density of states, per eV and atom and averaged over about 0.1 eV, is highest (0.94) at −1.35 eV. Within 1.5 eV of the Fermi level it is lowest (0.19) at −0.30 eV.", "The remaining notes are on the crystal's structure and ground state.", "The crystal lies 6 meV per atom above another structure of this formula, one from the Materials Project in space group P2_13."]}, "run_times": {"this_property": ["Our DFT code, r²SCAN single point with density of states (12 atoms, 6×6×6 k-mesh, 10×10×10 k-mesh for the density of states): 1.7 min on 16 vCPUs (Intel Xeon)."]}}